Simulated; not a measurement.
{"formula": "Mg3RhCu2", "space_group": "P4/mmm", "property": "optical response and colour of a metal", "method": {"name": "r²SCAN", "program": "dft", "known_error": "In our tests on 21 metals, its reflectance near 633 nm missed the measured one by 4 percentage points in the median, but by 19 to 28 in copper, TiN and AuAl₂, and in an earlier test by 38 in VN."}, "notes": ["The spectrum is that of independent particles, without local fields or spin–orbit coupling. The free electrons' damping isn't calculated, but taken as 0.1 eV. The transitions between bands are smeared by 0.1 eV, and their lifetimes, which would smooth peaks and dips, are left out.", "A reflectance is a flat surface's at normal incidence, and the colour is that of its mirror reflection in daylight. They and ε are means over polarisations. The film is free-standing and has that mean ε, and the sunlight is AM1.5G. The sphere is far smaller than the wavelength, and a value for a range is a mean over photon energy.", "r²SCAN puts the filled d bands of Cu too high, so any transitions from them begin too low, in a true metal by some tenths of an eV.", "The lowest plasmon is taken as the first energy at which ε₁ rises through zero with an ε₂ under 2, or under 5 if that zero is sharp. The strongest peak of energy loss can lie far higher. Over 8 eV ε₁ often grazes zero, so the plasmon can be many eV wide, and another zero could have counted. Its energy hasn't been tested against measurement."], "values": {"unscreened_plasma_energy_of_free_electrons_eV": 6.54, "least_unscreened_plasma_energy_over_polarisations_eV": 6.33, "polarisation_of_plasmon_and_onset": "none, as they are those of the mean ε", "lowest_plasmon_eV": 14.28, "interband_onset_eV": null, "reflectance_percent": {"450 nm": 61, "550 nm": 71, "633 nm": 77, "650 nm": 78}, "permittivity_at_633_nm": {"ε1": -16, "ε2": 11}, "interband_ε2": {"0.5 eV": 81, "0.75 eV": 65, "1 eV": 30, "1.25 eV": 25, "1.5 eV": 19, "2 eV": 10, "3 eV": 8.1, "5 eV": 4.5}, "plasmonic_quality_−ε1/ε2_at_633_nm": 1.4, "colour_CIELAB": {"L*": 88, "a*": 2, "b*": 9, "C*": 9}, "sunlight_absorbed_by_an_opaque_piece_percent": 24, "daylight_through_a_10_nm_film_percent": 34, "width_of_hyperbolic_range_eV": 0.0, "absorption_of_a_small_sphere_in_water_um2_per_um3": {"400 to 700 nm": 22, "700 to 1350 nm": 2.9}, "mean_interband_ε2_from_800_to_2500_nm": 42}, "structure": {"cell": {"a": 3.123, "c": 9.272}, "sites": [["Mg", "1a", 0, 0, 0], ["Mg", "2g", 0, 0, 0.3401], ["Rh", "1d", 0.5, 0.5, 0.5], ["Cu", "2h", 0.5, 0.5, 0.1707]], "relaxed_in": "r²SCAN", "starting_structure": "a calculated one from the Alexandria database"}, "ground_state": {"method": "r²SCAN", "program": "dft", "energy_above_hull_meV_per_atom": 58, "magnetic_order": "none"}, "notes_on_the_results": {"notes": ["The free electrons' plasma energy is 6.54 eV (6.3 across c and 6.9 along c). The mean ε₁ first rises through zero at 8.99 eV, but with an ε₂ of 2.0 that is too damped to count as a plasmon. With such a loss a zero counts only if its width is under a fifth of its energy, and this one's width is more than that energy. The lowest zero that is sharp, or has little loss, is the plasmon at 14.28 eV.", "The mean ε₂ of the transitions between bands is already over 1 at 0.3 eV, the lowest energy that is looked at, so no onset is given. A clear window, in which it stays under 1 just above the plasmon, is looked for only where the plasmon lies under 5 eV.", "At 633 nm, depending on the polarisation, it reflects 74% across c and 83% along c, a contrast of 9 points.", "The absorption of a small sphere of it in water has no strong, clear peak between 0.5 and 5 eV, but rises to 116 μm² per μm³ by 5 eV. The sphere's plasmon needs ε₁ near −3.5 and a small ε₂."]}, "run_times": {"this_property": ["r²SCAN single point with independent-particle optics (6 atoms, 726 k-points, 363-point k-mesh for the optics, 78 bands, k·p interpolation between the k-points): 38 s on 4 vCPUs (AMD EPYC)."]}}